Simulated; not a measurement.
{"step": "RhH(PF3)4* → RhH(PF3)3* + PF3*", "face": "RhAl(110)", "about": "Part of a network of reactions for the thermal atomic layer deposition of RhAl on itself. The slab was cut from the crystal at rev-vdW-DF2's lattice (a = 2.990 Å), and is 6.4 Å thick, with its lowest 50% of atoms held and Al and Rh outermost. In rev-vdW-DF2 it had the lowest surface energy of 8 endings of 5 low-index faces that aren't polar, each in its smallest cell, at chemical potentials midway between those of the film's equilibria with its two neighbouring solids. In rev-vdW-DF2's tests of this slab with Cl, CO and an adatom, a finer k-mesh than the energies' moved an energy of adsorption by up to 0.04 eV (2.3%), a wider cell (where the site was the same) by 0.009 eV (0.5%), and more held layers by 0.06 eV (3.7%), where the percentages are of those energies' mean size.", "method": "Plane-wave PAW DFT in our DFT code. rev-vdW-DF2 made the structures and vibrations, from starts that learned potentials proposed, and r²SCAN+rVV10, optB88-vdW and RPBE are single points on those structures. optB88-vdW is close kin to rev-vdW-DF2, so their agreement shows little, and RPBE has no dispersion, so it binds large fragments too weakly. A star marks what is adsorbed. Each fragment is alone in its cell on a clean face, where a film that grows is crowded and rough. Energies are electronic, with no zero-point energy unless they say so. The slab is Al56Rh56, with its lowest 56 atoms held, in a cell of 1.77 nm² by 25 Å, with a dipole correction. Its k-mesh is 2×2 shifted for structures and 2×2 shifted for energies, which are extrapolated from a Gaussian smearing of 0.2 eV. Each energy had a search for lower electronic states. rev-vdW-DF2's also tested for a magnet, and the other methods have spin only where it found one. Wavenumbers are with the slab held still, so by the reduced mass the stretch of a bond to one of its atoms is too low, by up to about half where that atom is much the lighter. Reactants and products are each at their lowest found, and apart, from runs that aren't among those timed here. For a metal complex that any cycle doses, a whole silane, H2, O2, O3 and N2O, that is only among the forms in which it lands from the gas. Free molecules and solids were relaxed in rev-vdW-DF2 too, in cells and meshes of their own, and each method has one cutoff for them and the slab. Atoms count as bonded within 1.22 times the sum of their covalent radii plus 0.1 Å, and hollows of different stacking aren't told apart.", "search": "The learned potential PET-MAD began 36 scans and 80 guesses with the bonds half made, and refined the lowest, which it also tried at 24 other places. Another learned potential climbed from 32 copies of the lowest tops. DFT tried 2 of the lowest paths, and a lower one may exist. Moves between sites and conformers are taken to be faster than the step. One calculator jumped between all these structures, which is the likely cause of any warning on its trajectory's energy.", "known_errors": ["Against 15 barriers of small molecules on Ru, Rh, Ir and NiAl, derived from measurements (three are those of functionals that match molecular beams, one of them RPBE), the mean absolute error was 0.41 eV (46% of the mean size) in rev-vdW-DF2, 0.50 (55%) in r²SCAN+rVV10, 0.35 (39%) in optB88-vdW and 0.16 (18%) in RPBE. On average rev-vdW-DF2 put the 7 from the gas 0.56 eV (77%) too low, the 5 splittings on the surface 0.29 eV (31%) too low and the 3 recombinations 0.28 eV (22%) too high. In rev-vdW-DF2, 29 differences between them of over 0.2 eV (0.87 on average) were 58% off, and 86% had the right sign. So rev-vdW-DF2 missed our pass mark (0.2 eV and 25%, with differences under 50% off and 85% right in sign). RPBE met it. Trends between faces are barely tested. No measured case had a halogen, a precursor or a large ligand, or was on Mo or a silicide.", "In all 26 whole reactions that were checked against tabulated enthalpies (of metal halides, carbonyls and RuO₄), all four methods put the way from the gaseous precursor to the film too far uphill, by a mean 1.6 to 1.9 eV a molecule (47% to 57% of the mean size). Their spread doesn't show this error, and how it's shared among the steps is unknown.", "A random 162 steps were searched again on PET-MAD alone, about three times as hard and from another seed. In rev-vdW-DF2 its top was over 0.1 eV lower (about 14% of a typical barrier) in 24, and that much higher in 11. Only 10 of the lower ones were converged saddles that lead to the products, and those were at most 0.5 eV lower.", "As a test of the program alone, VASP made r²SCAN+rVV10 single points on the same structures for 1099 steps of smaller fragments without spin. Its barriers differed from our DFT code's by a mean 0.004 eV (0.6% of their mean size), and by at most 0.03."], "outcome": "The top is a saddle that was converged on DFT's forces, with a negative curvature along its mode. DFT relaxations from its two sides gave the structures before and after it. Those could stop at 0.05 eV/Å, so either may be a shelf and no true minimum.", "top_above_the_reactants_eV": {"r²SCAN+rVV10": 0.64, "optB88-vdW": 0.6, "RPBE": 1.21}, "top_above_the_free_molecule_eV": {"r²SCAN+rVV10": -0.08, "optB88-vdW": -0.18, "RPBE": 1.55, "signs": "differ"}, "reaction_energy_eV": {"rev-vdW-DF2": -3.12, "r²SCAN+rVV10": -3.56, "optB88-vdW": -2.94, "RPBE": -2.13, "range": "1.43 eV, 49% of their mean size (0.62 eV without RPBE)", "signs": "agree"}, "rates": {"about": "By transition-state theory, at kT/h over the highest in free energy of the top and the two sides, with no tunnelling, diffusion or count of equivalent paths. Where two fragments meet, a constant is per site, and is to be multiplied by both coverages. The adsorbate's atoms vibrate harmonically on a rigid slab, with imaginary modes and those under 50 cm⁻¹ raised to that, which understates the entropy of what is loosely bound.", "°C": [200, 300, 400], "forward": {"rev-vdW-DF2_zero_point_change_to_the_top_eV": -0.08, "rev-vdW-DF2_prefactor_over_the_top_at_300_°C_per_s": "6.0e+12", "log10_rate_constant_per_s": {"rev-vdW-DF2": [6.6, 7.7, 8.5], "r²SCAN+rVV10": [6.7, 7.9, 8.6], "optB88-vdW": [7.1, 8.2, 8.9], "RPBE": [0.6, 2.8, 4.3], "range": [6.5, 5.4, 4.6], "range_without_RPBE": [0.5, 0.5, 0.4]}}, "backward": {"rev-vdW-DF2_zero_point_change_to_the_top_eV": -0.04, "rev-vdW-DF2_prefactor_over_the_top_at_300_°C_per_s": "4.4e+13", "log10_rate_constant_per_s": {"rev-vdW-DF2": [-26.1, -19.1, -14.2], "r²SCAN+rVV10": [-30.7, -22.9, -17.4], "optB88-vdW": [-23.7, -17.1, -12.5], "RPBE": [-21.6, -15.4, -11.0], "range": [9.1, 7.5, 6.4], "range_without_RPBE": [7.0, 5.8, 4.9]}}, "from_the_gas": {"about": "Of an ideal gas that is trapped at every collision, and then either leaves or takes this step, on 15 sites a nm².", "collisions_per_site_and_s_at_10_Pa": [3800.0, 3400.0, 3200.0], "log10_chance_per_collision": {"rev-vdW-DF2": [-5.5, -5.3, -5.1], "r²SCAN+rVV10": [-3.9, -3.9, -3.9], "optB88-vdW": [-2.9, -3.1, -3.2], "RPBE": [-21.3, -18.3, -16.2], "range": [18.4, 15.2, 13.0], "range_without_RPBE": [2.6, 2.2, 1.9]}}}, "in_rev-vdW-DF2": {"apart": {"RhH(PF3)4*": "no bond to the slab", "RhH(PF3)3*": "Rh to 2 Al and 2 Rh; P to 1 Rh; H to 1 Rh", "PF3*": "P to 1 Rh"}, "along_the_path": {"before": {"eV_against_the_top_on_the_structures_mesh": -0.61, "parting_Rh1–P15_Å": 2.25, "bonded": "H to 1 Rh"}, "top": {"eV_against_the_top_on_the_structures_mesh": 0.0, "parting_Rh1–P15_Å": 3.06, "bonded": "H to 1 Rh"}, "after": {"eV_against_the_top_on_the_structures_mesh": -2.91, "parting_Rh1–P15_Å": 4.55, "bonded": "Rh to 1 Al and 2 Rh; P to 1 Rh; H to 1 Rh"}}, "at_the_top": {"bonds_to_the_slab_Å": {"H18–Rh(s)": [1.77]}, "own_bonds_Å": {"Rh1–P3": 2.22, "F2–P3": 1.59, "P3–F4": 1.59, "P3–F5": 1.58, "Rh1–P7": 2.21, "F6–P7": 1.58, "P7–F8": 1.58, "P7–F9": 1.58, "Rh1–P11": 2.23, "F10–P11": 1.57, "P11–F12": 1.57, "P11–F13": 1.57, "F14–P15": 1.61, "P15–F16": 1.61, "P15–F17": 1.59, "Rh1–H18": 1.75}, "bader_charge_e": -0.32, "bader_charges_e": {"Rh1": -0.06, "F2": -0.81, "P3": 2.39, "F4": -0.82, "F5": -0.79, "F6": -0.79, "P7": 2.41, "F8": -0.81, "F9": -0.81, "F10": -0.78, "P11": 2.48, "F12": -0.78, "F13": -0.78, "F14": -0.81, "P15": 2.24, "F16": -0.79, "F17": -0.8}, "work_function_eV": {"clean": 5.02, "with_it": 5.04}, "d_band_centre_of_the_bonded_atoms_when_clean_eV": -1.62, "largest_move_of_a_slab_atom_Å": 0.13, "wavenumbers_cm-1": "69i 11 14 18 23 29 34 42 46 46 53 54 75 80 87 90 94 110 144 161 169 192 196 200 225 259 267 301 327 336 345 351 354 356 365 442 446 470 476 495 604 707 735 770 777 787 795 805 810 814 851 861 865 1472", "structure_Å": "Rh1 0.00 0.00 3.32; F2 -2.20 -2.58 2.92; P3 -0.80 -2.06 3.46; F4 0.10 -3.23 2.87; F5 -0.94 -2.65 4.92; F6 2.50 1.10 5.04; P7 2.01 0.89 3.56; F8 3.24 0.04 3.05; F9 2.49 2.30 3.00; F10 -1.91 -0.03 6.04; P11 -0.50 0.36 5.46; F12 -0.33 1.77 6.13; F13 0.38 -0.47 6.46; F14 -2.66 3.79 2.69; P15 -1.68 2.53 2.95; F16 -2.51 2.08 4.26; F17 -0.53 3.39 3.65; H18 0.56 -0.44 1.71; Rh(s) 0.39 -0.38 -0.04"}}, "notes": ["RhH(PF3)4* is taken as it lands from the gas, with no full bond from its Rh to the slab. A form with one may be much lower, and may be the one in which it lands on another face.", "Whatever has over nine atoms other than H is in a wider cell than the rest. Each energy is taken against its own cell's clean slab.", "In RPBE the reactant lies above the free molecule at this structure, so that method's rates here mean little."], "run_times": ["a search for a fragment's poses with the learned potential PET-MAD (130 atoms): 928 s on 16 vCPUs (AMD EPYC).", "a search for a step's saddles with the learned potential PET-MAD (130 atoms): 3,972 s on 16 vCPUs (AMD EPYC).", "rev-vdW-DF2 search for a saddle and its ends in our DFT code, with the learned potential PET-MAD choosing the steps, 2 runs (130 atoms): 1,929 to 3,265 s each on 16 vCPUs (AMD EPYC, Intel Xeon).", "rev-vdW-DF2 relaxation of a slab in our DFT code (112 atoms): 67 s on 16 vCPUs (AMD EPYC).", "rev-vdW-DF2 single point on a slab in our DFT code, with a search for lower electronic states, 3 runs (112 to 130 atoms): 44 to 781 s each on 16 vCPUs (AMD EPYC, Intel Xeon).", "r²SCAN+rVV10 single point on a slab in our DFT code, with a search for lower electronic states, 2 runs (112 to 130 atoms): 167 to 207 s each on 16 vCPUs (AMD EPYC).", "optB88-vdW single point on a slab in our DFT code, with a search for lower electronic states, 2 runs (112 to 130 atoms): 58 to 63 s each on 16 vCPUs (AMD EPYC).", "RPBE single point on a slab in our DFT code, with a search for lower electronic states, 2 runs (112 to 130 atoms): 45 to 98 s each on 16 vCPUs (AMD EPYC, Intel Xeon).", "searches for saddles and their ends with a learned potential, and not DFT (130 atoms): 16 s on one shared H100.", "rev-vdW-DF2 force constants of an adsorbate by finite differences in our DFT code, 3 runs (130 atoms): 886 to 2,490 s each on 16 vCPUs (AMD EPYC, Intel Xeon)."]}